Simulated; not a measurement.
{"formula": "KLiSrI4", "space_group": "P2_1/m", "property": "orbital make-up of the electronic states", "method": {"name": "r²SCAN+rVV10, with Löwdin's projections of the states", "program": "our DFT code", "known_error": "In our tests on 61 crystals, our DFT code and VASP agreed within 0.05 eV on a centre and 1 point on a share nine times in ten, but another choice of orbitals often changes a share by 10 to 60% of itself, and typically moves a centre by 0.1 eV, or by 0.3 for an early metal's d and 0.7 for a metal's p."}, "notes": ["Our DFT code projects the states on free atoms' orbitals, made orthogonal by Löwdin's method, and our own script averages over energy, so counts and shares are approximate.", "A shell's centre is the mean energy of the middle 80% of its filled states, over all its element's atoms, and its marks are the means around their 10% and 90% points. Its count includes its share of the bonds, so a formally empty shell has one too.", "Energies are from the valence-band top, and states are counted down to −17 eV. A shell may have gaps between its marks, so its centre is a mean and needn't be a level. Weight in a distant band can pull a mark far out, and the centre too.", "The shares of the highest filled and the lowest empty state are means over any states that are degenerate with them. Those within 0.3 eV can differ, since a flatter band nearby can outweigh that state.", "The rest of the states lies in shells that aren't named, such as most elements' outer s, or in no orbital, as between the atoms. Most metals' empty p shells aren't projected on, so their neighbours' counts and shares take in part of that weight.", "The empty d shell of Sr is projected on for the shares, and not for the counts.", "The d shell of Sr is wide enough to take in part of the neighbours' states, so its weight in the filled states can be too high.", "These states are calculated without spin–orbit coupling, which would split I 5p.", "The remaining notes are on the crystal's structure and ground state.", "The gap of a halide in r²SCAN+rVV10 is typically 25 to 35% too narrow, by our tests.", "With spin–orbit coupling a gap in r²SCAN+rVV10 is usually too narrow, so it needn't be nearer the real one than the gap without."], "structure": {"cell": {"a": 7.619, "b": 7.927, "c": 9.391, "beta": 108.1}, "sites": [["K", "2e", 0.2314, 0.25, 0.0556], ["Li", "2e", 0.7644, 0.25, 0.6881], ["Sr", "2e", 0.2284, 0.25, 0.5577], ["I", "2e", 0.5554, 0.25, 0.4], ["I", "2e", 0.5658, 0.25, 0.8766], ["I", "4f", 0.0124, 0.5058, 0.7331]], "relaxed_in": "r²SCAN+rVV10", "starting_structure": "a calculated one from the Alexandria database"}, "values": {"filled_shells": {"K 3p": {"electrons_per_atom": 6.0, "centre_eV": -13.02, "lower_mark_eV": -13.0, "upper_mark_eV": -13.0}, "I 5p": {"electrons_per_atom": 5.7, "centre_eV": -1.3, "lower_mark_eV": -2.3, "upper_mark_eV": -0.5}}, "shares_within_0.3_eV_of_the_valence_band_top_percent": {"I 5p": 98, "Sr 4d": 1, "the rest": 1}, "shares_within_0.3_eV_of_the_conduction_band_bottom_percent": {"Sr 4d": 58, "I 5p": 3, "the rest": 39}, "shares_of_the_highest_filled_state_percent": {"I 5p": 98, "Sr 4d": 1}, "shares_of_the_lowest_empty_state_percent": {"Sr 4d": 64, "I 5p": 1, "the rest": 35}}, "ground_state": {"method": "r²SCAN+rVV10", "program": "our DFT code", "energy_above_hull_meV_per_atom": 31, "magnetic_order": "none"}, "notes_on_the_results": {"notes": ["The highest energy at which K 3p holds most of the states is −12.95 eV, and the next band begins 1.05 eV above that."]}, "run_times": {"this_property": ["Our DFT code, r²SCAN+rVV10 single point with density of states, 2 runs (14 atoms, 48 k-points, 392-point k-mesh for the density of states): 29 to 79 s each on 16 vCPUs.", "Of these, the runs added for the analysis of the shells (methods run: r²SCAN+rVV10) used 7.7 vCPU-minutes.", "Of these, the runs added for the analysis of the band edges (methods run: r²SCAN+rVV10) used 21 vCPU-minutes.", "A calculation may also rest on runs that weren't added for it."]}}